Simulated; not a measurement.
{"formula": "IrSbTe", "space_group": "P2_13", "property": "point defect", "of": {"defect": "O on Te's site"}, "method": {"name": "r²SCAN supercell at one k-point, searched from several starting structures in PBEsol, corrected for its size, and set against HSE06's band edges", "program": "VASP 6.6.1, with our DFT code for the band edges and the permittivity, and pydefect 0.10.1 for the correction", "known_error": "This sort of defect wasn't checked systematically, but donors' levels deeper than 0.1 eV were 0.4 eV from measured ones on average, and anion vacancies' 0.6 eV; formation energies were 0.5 eV off for Schottky and Frenkel pairs, nearly all in halides, and a like calculation of neutral oxygen vacancies was 0.8 eV off."}, "notes": ["O₂ is taken as no richer than at 1000 K and 1 bar, and all else is at 0 K.", "An electron that might trap itself beside it wasn't sought. Only the nearest neighbours are listed, so longer bonds may be left out."], "caution": "Some of these results are doubtful; see the notes after them.", "structure": {"cell": {"a": 6.448}, "sites": [["Ir", "4a", 0.0021, 0.0021, 0.0021], ["Sb", "4a", 0.6268, 0.6268, 0.6268], ["Te", "4a", 0.3749, 0.3749, 0.3749]], "relaxed_in": "r²SCAN", "starting_structure": "a calculated one from the Materials Project"}, "values": {"host_band_gap_eV": 1.26, "stable_charges": [0], "transition_levels": [], "formation_energy_with_fermi_level_at_valence_band_top_eV": {"0": 2.36}, "formation_energy_with_fermi_level_in_mid_gap_eV": 2.36, "growth_for_these_energies": {"favours_the_defect": "most", "chemical_potentials_from_elements_at_0_K_eV": {"O": -1.92, "Te": -0.79}, "in_equilibrium_with": ["elemental Ir", "solid IrSb₂ from the Materials Project", "solid SbO₂ from the Materials Project"]}}, "ground_state": {"method": "r²SCAN", "program": "our DFT code", "energy_above_hull_meV_per_atom": 0, "magnetic_order": "none"}, "notes_on_the_results": {"notes": ["Charges from +2 to −2 were calculated, in a supercell of 48 atoms whose images lie 11.2 Å apart. There, at one mean-value k-point, away from Γ, VASP relaxed 13 defect structures with PBEsol, and then, with r²SCAN, the best at each charge that the defect held. A relaxation stops, often at its first step in the second functional, once it is predicted to gain under 4 meV more in the first or 8 meV in the second, and that gain is counted. One that runs out of steps may have up to 50 meV left. The size correction (after Kumagai and Oba) uses a static permittivity of 23.", "Aligned by the mean electrostatic potential, HSE06's valence-band top lies 0.24 eV below r²SCAN's, and its conduction-band bottom 0.09 eV above r²SCAN's, whose gap is 0.93 eV with the supercell's settings. These values leave out spin–orbit coupling, which narrows the ground state's gap by 0.03 eV. Unless it is said below, a deep level stays put while those edges move, so its depth changes by that edge's shift.", "The defect is neutral at every Fermi level, with no level in the gap.", "At a charge of 0, it has 1 Sb at 2.05 Å and 3 Ir at 2.77 to 2.83 Å, where Te had 3 Ir at 2.69 Å and 1 Sb at 2.81 Å, and lies 0.4 Å off the site.", "Another form of this crystal is 4 meV per atom lower, so this one may be unstable to a distortion that this supercell can't hold.", "The remaining notes are on the crystal's structure and ground state.", "Without spin–orbit coupling, a narrow gap in r²SCAN of a compound of Sb, Te, Hg or Tl can be too wide as well as too narrow."]}, "run_times": {"this_property": ["Our DFT code, r²SCAN single point (12 atoms, 32 k-points): 9 s on 4 vCPUs (AMD EPYC).", "Our DFT code, HSE06 single point with band energies (12 atoms, 54 k-points, bands at 3 k-points): 92 s on 16 vCPUs (AMD EPYC).", "Our DFT code, r²SCAN single point with band energies (12 atoms, 5×5×5 k-mesh, bands at 4 k-points): 13 s on 4 vCPUs (AMD EPYC).", "Our DFT code, r²SCAN DFPT Γ-point phonons, permittivity and Born charges with their ground state (12 atoms, 5×5×5 k-mesh, further k-points of its own for the field's response): 53 s on 16 vCPUs (AMD EPYC).", "pydefect, finite-size charge corrections, 12 runs: 2 to 3 s each on 4 vCPUs, summing to 30 s.", "Its runs, timed or not, include those on the perfect crystal, and any on an element, but not those behind its hull of competing phases."]}}